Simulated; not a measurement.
{"formula": "RbBaHgBr5", "space_group": "C2/c", "property": "relaxed structure and formation energy", "method": {"name": "r²SCAN+rVV10", "program": "dft"}, "notes": ["A learned potential took the relaxation's first steps, and DFT finished it. No distortion of lower symmetry was looked for, except any that an order of spins or orbitals brings, so the crystal may be unstable against one.", "The values with spin–orbit coupling rest on a further run, with no atom moved. All the others leave it out.", "The hull is built from a list of measured and predicted phases of these elements, in the same method. Most of those were relaxed by a learned potential and then loosely by DFT, which in a few left the potential's cell as it was.", "A label such as Br1 counts that element's sites, in the structure's order.", "The formation energy is relative to bcc Rb, bcc Ba, solid Hg and solid Br₂.", "Our list of phases has no other structure of this formula, so none was compared.", "The gap of a halide in r²SCAN+rVV10 is typically 25 to 35% too narrow, by our tests.", "With spin–orbit coupling a gap in r²SCAN+rVV10 is usually too narrow, so it needn't be nearer the real one than the gap without."], "structure": {"cell": {"a": 9.81, "b": 13.352, "c": 10.676, "beta": 111.91}, "sites": [["Rb", "4e", 0, 0.3614, 0.25], ["Ba", "4a", 0, 0, 0], ["Hg", "4e", 0, 0.6808, 0.25], ["Br", "4e", 0, 0.1139, 0.25], ["Br", "8f", 0.1392, 0.214, 0.6271], ["Br", "8f", 0.1649, 0.4344, 0.9551]], "relaxed_in": "r²SCAN+rVV10", "before_relaxation": {"source": "a calculated one from the Alexandria database", "space_group": "C2/c", "cell": {"a": 10.226, "b": 13.597, "c": 11.336, "beta": 113.48}, "sites": [["Rb", "4e", 0, 0.3513, 0.25], ["Ba", "4a", 0, 0, 0], ["Hg", "4e", 0, 0.681, 0.25], ["Br", "4e", 0, 0.1025, 0.25], ["Br", "8f", 0.1317, 0.2127, 0.6315], ["Br", "8f", 0.1667, 0.4415, 0.9376]]}}, "values": {"formation_energy_eV_per_atom": -1.573, "energy_above_hull_meV_per_atom": 108, "cohesive_energy_eV_per_atom": 2.97, "band_gap_eV": 2.94, "gap_is_direct": true, "least_direct_gap_eV": 2.94, "density_g_per_cm3": 4.21, "volume_Å3_per_atom": 40.55, "magnetic_order": "none", "formation_energy_with_spin_orbit_eV_per_atom": -1.571, "band_gap_with_spin_orbit_eV": 2.84, "least_direct_gap_with_spin_orbit_eV": 2.84, "dimensions_of_bonding": 3, "is_polar": false, "nearest_neighbours_Å": {"Hg–Br": 2.63, "Ba–Br": 3.07, "Rb–Br": 3.3}, "neighbours": {"Rb": "9 Br (5 at 3.30 to 3.49 and 4 at 4.16 to 4.22 Å)", "Ba": "6 Br (2 at 3.07, 2 at 3.24 and 2 at 3.26 Å) [BaBr₆ octahedron, angles 78 to 102°]", "Hg": "4 Br (2 at 2.63 and 2 at 2.67 Å) [HgBr₄ tetrahedron, angles 100 to 117°]", "Br1": "2 Ba at 3.07 Å and 1 Rb at 3.30 Å", "Br2": "1 Hg at 2.63 Å, 1 Ba at 3.24 Å and 2 Rb at 3.43 and 4.22 Å", "Br3": "1 Hg at 2.67 Å, 1 Ba at 3.26 Å and 2 Rb at 3.49 and 4.16 Å"}, "lowest_mixture_of_other_formulas": [{"formula": "RbHgBr3", "space_group": "Pnma", "share_of_atoms": 0.625, "formation_energy_eV_per_atom": -1.157, "structure_is_by_analogy": true}, {"formula": "BaBr2", "space_group": "Pnma", "share_of_atoms": 0.375, "formation_energy_eV_per_atom": -2.556, "structure_is_from": "the Materials Project"}], "energy_above_that_mixture_meV_per_atom": 108}, "notes_on_the_results": {"notes": ["Through its 6 Br, Ba shares corners with 2 Ba (Ba–Br–Ba 121°) and 4 Hg. Through its 4 Br, Hg shares corners with 4 Ba. That count leaves out Rb.", "No moments survive from a start with parallel spins.", "The band gap is direct, at Γ."], "on_the_method": {"known_error": "On compounds with a large volume per atom in our tests, it missed measured formation enthalpies by 0.06 eV per atom and volumes by 1.7% on average. Its competing phases and elements may have used any of our builds. Put on one zero, their energies agreed within 0.13 meV per atom in nine of ten, but about one magnetic run in fifty ended in another state."}}, "run_times": {"relaxation_and_ground_state": ["The learned potential PET-MAD, first guess at the structure, which DFT may not use (16 atoms): 13 s on 4 vCPUs (AMD EPYC).", "r²SCAN+rVV10 single point (16 atoms, 18 k-points, spin-polarised): 15 s on 16 vCPUs (Intel Xeon).", "r²SCAN+rVV10 single point (16 atoms, 12 k-points): 12 s on 4 vCPUs (Intel Xeon).", "r²SCAN+rVV10 relaxation, 2 runs (16 atoms): 14 s (63 k-points, 2 steps) and 17 s (18 k-points, 7 steps) on 16 vCPUs (Intel Xeon).", "r²SCAN+rVV10 single point with band energies (16 atoms, 18 k-points, bands at 52 k-points): 17 s on 16 vCPUs (Intel Xeon).", "r²SCAN+rVV10 single point with band energies (16 atoms, 18 k-points, bands at 5 k-points): 19 s on 4 vCPUs (Intel Xeon).", "r²SCAN+rVV10+SOC single point with band energies, 2 runs (16 atoms, 12 k-points): 25 s (bands at 10 k-points) and 32 s (with a search for the band edges over many further k-points) on 16 vCPUs (Intel Xeon).", "Together these used 35 vCPU-minutes."]}}